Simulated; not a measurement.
{"formula": "RbSb2(C2O4)F5", "space_group": "P2_12_12_1", "property": "effective masses", "method": {"name": "r²SCAN without spin–orbit coupling or phonons, as the bare bands' conductivity masses, averaged over each edge's carriers at 300 K", "program": "The DFT code and BoltzTraP2 26.3.1"}, "notes": ["A carrier's mass is the harmonic mean over directions.", "The distance to the next band is the least at one k-point, among the states within 0.1 eV of the edge.", "Values are capped at 50 mₑ. A heavier mass is only rough, and the interpolation's noise can make it far too light.", "Coordinates of k are in the reciprocal axes of the conventional cell.", "The remaining notes are on the crystal's structure and ground state.", "The gap in r²SCAN is typically 20 to 30% too narrow, by our tests."], "caution": "Some of these results are doubtful; see the notes after them.", "values": {"electron_mass_mₑ": 10, "electron_masses_by_direction_mₑ": {"along b": 5.5, "along a": 10, "along c": "over 50"}, "electron_density_of_states_mass_mₑ": 10, "effective_density_of_conduction_states_at_300_K_per_cm3": 7.9e+20, "conduction_bottom_at": "zone-boundary point k = (0.5, 0.5, 0)", "distance_to_the_next_conduction_band_eV": 0.0, "hole_mass_mₑ": 2.5, "hole_masses_by_direction_mₑ": {"along b": 1.3, "along a": 2.4, "along c": "over 50"}, "hole_density_of_states_mass_mₑ": 3.1, "effective_density_of_valence_states_at_300_K_per_cm3": 1.4e+20, "valence_top_at": "Γ", "distance_to_the_next_valence_band_eV": 0.0}, "structure": {"cell": {"a": 5.924, "b": 6.676, "c": 22.686}, "sites": [["Rb", "4a", 0.0189, 0.0059, 0.4953], ["Sb", "4a", 0.0125, 0.9892, 0.1146], ["Sb", "4a", 0.0314, 0.0483, 0.8591], ["C", "4a", 0.1798, 0.9451, 0.7355], ["C", "4a", 0.1851, 0.869, 0.2549], ["O", "4a", 0.0585, 0.7833, 0.221], ["O", "4a", 0.0567, 0.8662, 0.7744], ["O", "4a", 0.1974, 0.8856, 0.6835], ["O", "4a", 0.2182, 0.8165, 0.3094], ["F", "4a", 0.0686, 0.4244, 0.4696], ["F", "4a", 0.1791, 0.2314, 0.9189], ["F", "4a", 0.183, 0.2045, 0.0751], ["F", "4a", 0.2549, 0.8554, 0.8888], ["F", "4a", 0.2608, 0.8043, 0.0973]], "relaxed_in": "r²SCAN", "starting_structure": "a calculated one from the Materials Project"}, "ground_state": {"method": "r²SCAN", "program": "dft", "energy_above_hull_meV_per_atom": 36, "magnetic_order": "none"}, "notes_on_the_results": {"notes": ["Electrons, whose edge lies at the zone-boundary point k = (0.5, 0.5, 0): 5.46 mₑ along b, 10.2 along a and 110 along c, with a harmonic mean of 10.3. Their density-of-states mass, with all bands and valleys, is 9.99 mₑ. Two bands meet at the edge, to within 5 meV.", "Holes, whose edge lies at Γ: 1.33 mₑ along b, 2.37 along a and 110 along c, with a harmonic mean of 2.54. Their density-of-states mass, with all bands and valleys, is 3.11 mₑ. At the edge's own wavevector, the next band lies 0.01 eV lower. Among the states within 0.1 eV of the edge, that vertical distance falls to zero."], "on_the_method": {"known_error": "We have no test on bands as narrow as its electrons', whose masses depend strongly on the functional, and whose real carriers often hop as small polarons, while in our tests the holes' masses of nine semiconductors were 13% off HSE06's."}}, "run_times": {"this_property": ["r²SCAN single point with band energies, 5 runs (56 atoms, 12 k-points): from 35 s (bands at 21 k-points) to 6.0 min (bands at 320 k-points) on 16 vCPUs (AMD EPYC), summing to 15 min.", "BoltzTraP2, band interpolation and Boltzmann transport (56 atoms, 8 bands, 167 irreducible k-points): 3 s on 4 vCPUs (AMD EPYC).", "Together these used 4.1 vCPU-hours."]}}